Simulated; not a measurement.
{"material": "amorphous Si₇₆Zr₂₄ oxide", "nominal_atomic_percent": {"O": 66.67, "Si": 25.33, "Zr": 8.0}, "how_its_cells_were_made": "The learned potential PET-MAD-S 1.6 cooled 6 melts of about 100 atoms (starting temperature 4200 to 4500 K) at 91 to 99 K/ps, with its pressure corrected to DFT's, to 45% of their starting temperature, and then to 300 K in a few ps. VASP, in r²SCAN+rVV10 without spin, then relaxed each glass's atoms and volume at 0 K. Springs kept the hot anions from pairing. So fast a quench leaves more disorder than a real glass has, and the composition may really crystallise or unmix.", "cell": "Number 6 of 6. One cell's values scatter about the glass's.", "atoms_in_the_cell": {"O": 66, "Si": 25, "Zr": 8}, "structure": {"method": "A learned potential's quench, last relaxed in r²SCAN+rVV10 by our DFT code.", "cubic_cell_side_angstrom": 11.22, "positions_angstrom": {"O": [[6.71, 8.39, 4.75], [8.28, 2.4, 3.48], [5.35, 10.75, 4.19], [0.88, 8.8, 10.97], [7.2, 2.29, 7.11], [9.28, 2.61, 0.65], [7.79, 6.18, 0.6], [6.05, 5.88, 5.39], [10.03, 10.8, 1.13], [0.88, 3.82, 8.08], [8.22, 8.84, 0.48], [0.18, 10.24, 3.2], [9.98, 4.81, 3.59], [3.49, 6.22, 9.89], [5.58, 7.71, 10.51], [4.5, 2.66, 0.12], [1.07, 0.57, 1.21], [6.86, 9.34, 8.96], [9.05, 0.53, 7.7], [0.36, 10.35, 5.74], [9.09, 9.1, 7.72], [10.64, 4.24, 10.42], [5.09, 5.93, 2.98], [8.64, 6.58, 5.06], [10.76, 1.53, 3.1], [1.84, 8.71, 4.32], [2.11, 0.42, 10.05], [6.96, 3.73, 10.83], [7.2, 7.35, 7.14], [5.09, 10.29, 10.76], [8.86, 2.76, 9.12], [1.21, 1.12, 7.2], [3.19, 4.75, 6.95], [3.66, 4.64, 4.58], [9.46, 10.44, 10.03], [10.58, 5.15, 6.2], [4.32, 8.96, 8.59], [2.46, 0.06, 4.27], [4.8, 0.03, 7.33], [10.02, 2.73, 6.74], [2.53, 6.54, 3.28], [0.03, 6.9, 4.48], [3.01, 2.63, 2.87], [5.9, 1.61, 9.62], [3.81, 0.54, 1.62], [7.16, 4.2, 2.08], [5.18, 4.05, 8.93], [2.03, 3.63, 10.53], [1.34, 3.46, 5.57], [8.37, 7.28, 9.51], [4.46, 8.44, 3.37], [3.4, 2.45, 8.5], [10.14, 7.12, 0.2], [5.28, 5.38, 0.4], [0.59, 7.75, 2.1], [2.43, 9.98, 7.28], [1.17, 6.01, 0.19], [0.05, 10.37, 8.39], [7.49, 0.17, 0.54], [3.93, 2.36, 5.79], [0.7, 3.55, 1.43], [4.49, 9.0, 5.97], [5.91, 1.73, 2.41], [5.95, 3.57, 4.21], [10.98, 1.6, 10.09], [3.74, 7.32, 1.12]], "Si": [[2.96, 3.72, 5.7], [7.17, 7.05, 5.54], [5.44, 9.12, 9.73], [4.03, 9.82, 7.27], [1.21, 7.44, 3.55], [9.61, 10.45, 8.39], [5.2, 5.01, 4.31], [5.62, 3.12, 10.18], [7.85, 8.22, 8.31], [6.81, 4.93, 0.69], [8.74, 2.15, 7.61], [0.09, 3.77, 6.64], [6.84, 2.9, 3.03], [8.6, 7.36, 11.1], [10.08, 5.84, 4.82], [8.66, 10.38, 0.29], [11.07, 0.24, 2.25], [0.45, 7.44, 0.54], [5.28, 9.18, 4.55], [1.27, 10.2, 4.39], [9.86, 2.79, 10.38], [1.06, 10.76, 7.11], [4.48, 6.67, 11.06], [0.78, 4.44, 0.07], [3.95, 7.06, 2.71]], "Zr": [[9.85, 3.16, 2.5], [5.2, 1.92, 7.53], [4.09, 1.04, 3.65], [0.53, 10.74, 10.68], [1.51, 2.0, 8.91], [3.19, 4.57, 8.84], [2.57, 2.18, 1.12], [5.54, 0.73, 0.46]]}}, "density": {"method": "The volume that VASP's r²SCAN+rVV10 gave after the learned potential's quench.", "known_error": "It was 4% from the measured density (root mean square) in 45 oxide glasses and dense films.", "g_per_cm3": 2.93}, "thermal_conductivity": {"method": "Calculated by the harmonic theory of Allen and Feldman, in r²SCAN+rVV10 without spin, by our plane-wave PAW DFT code. That relaxed the cell's atoms again at its volume, to 0.003 eV/Å, and found its force constants by perturbation theory, at 500 eV and Γ. They were interpolated to 4×4×4 wavevectors, with the long-ranged forces of the Born charges. A mode's diffusivity sums its couplings to the others by the heat flux, and we gave that sum's delta function a Gaussian's standard deviation of 1.4 meV, which is four spacings of the lower half of the modes. The modes have Bose–Einstein statistics, and the structure is frozen at every temperature. Anharmonicity, the long free paths of sound waves, any electrons' heat and a film's interfaces are left out.", "known_error": "It usually reads low, and it failed its check on films. For about 55 bulk oxide glasses at room temperature, it gave a median 0.8 of the measured value, and 0.65 to 1.1 for eight in ten. About a quarter of those were measured as diffusivities, which we multiplied by our own heat capacities. For 19 oxide and nitride films the median was 0.8 too, but that range was 0.5 to 1.6, and it predicted the changes between one laboratory's films no better than assuming none. In–Zn and In–Ga–Zn oxides read 0.45 to 0.75, and no oxide of Hf or Zr could be checked. Other temperatures are nearly unchecked, and the cold values can be much lower still, as Si₃N₄'s was at 100 K.", "at_300_k_w_per_m_k": 0.818, "along_x_y_and_z_at_300_k_w_per_m_k": [0.884, 0.794, 0.776], "by_temperature_w_per_m_k": {"100 K": 0.427, "150 K": 0.581, "200 K": 0.686, "250 K": 0.761, "300 K": 0.818, "400 K": 0.896, "500 K": 0.945, "600 K": 0.978}}, "dielectric_response": {"method": "Perturbation theory in r²SCAN+rVV10 by our DFT code, on a shifted 2×2×2 mesh, with the ions' part from the harmonic modes at Γ. One soft mode can dominate that part in a cell.", "known_error": "These weren't themselves checked against measurements. In 356 oxide cells both constants were a median 2% above those of a method in VASP, whose static constant erred by about 25% against measured oxides. That one was 1.6 to 1.8 times too high for five of nine films with much La or Zr, and only 0.4 to 0.6 of the four highest measured constants, those of Nb₂O₅, SrTa₂O₆, LaLuO₃ and a bismuth borate.", "electronic_dielectric_constant": 2.61, "static_dielectric_constant": 7.4, "mean_born_charges_e": {"O": -1.81, "Si": 3.38, "Zr": 4.35}}, "run_times": ["r²SCAN+rVV10 relaxation, perturbation theory with a field and Allen–Feldman sums in our DFT code (99 atoms): 433 s on 16 vCPUs (AMD EPYC)."]}